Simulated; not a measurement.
{"formula": "Tl2VBr2Cl4", "space_group": "C2/m", "property": "relaxed structure and formation energy", "method": {"name": "r²SCAN+U+rVV10 (U = 1 eV on V)", "program": "our DFT code", "known_error": "On oxides and halides with a U in our tests, it missed measured formation enthalpies by 0.03 eV per atom and volumes by 2% on average. Its competing phases and elements may have used any of our builds. Put on one zero, their energies agreed within 0.13 meV per atom in nine of ten, but about one magnetic run in fifty ended in another state."}, "notes": ["A learned potential took the relaxation's first steps, and DFT finished it. No distortion of lower symmetry was looked for, except any that an order of spins or orbitals brings, so the crystal may be unstable against one.", "The values with spin–orbit coupling rest on a further run, with no atom moved and the spins started along c. All the others leave it out. In our tests on six compounds, our DFT code and VASP differed by 0.01 eV per atom on average in the coupling's effect on the formation energy.", "The hull is built from a list of measured and predicted phases of these elements, in the same method. Most of those were relaxed by a learned potential and then loosely by DFT, which in a few left the potential's cell as it was.", "The energies of the metals with a U, and of O₂, F₂ and Cl₂, each have a shift that is fitted to measured formation enthalpies.", "A label such as Cl1 counts that element's sites, in the structure's order.", "The formation energy is relative to hcp Tl, V's fitted energy, solid Br₂ and Cl₂'s fitted energy.", "Our list of phases has no other structure of this formula, so none was compared.", "Its gap is called direct or indirect in the zone of the magnetic cell, which is twice as large as the crystal's primitive cell and folds its bands.", "In our tests on five chlorides and bromides, the gap in r²SCAN with a U was up to 1.5 eV too narrow.", "r²SCAN+U+rVV10 can choose the wrong magnetic order, or give one to a crystal that really has none.", "A U can give moments to a compound with one d electron that really has none, as it does the metal SrVO₃, and VO₂, whose ions really pair.", "With a U, an order of the d orbitals can distort a crystal far more than it really does."], "caution": "Some of these results are doubtful; see the notes after them.", "values": {"formation_energy_eV_per_atom": -1.156, "energy_above_hull_meV_per_atom": 25, "band_gap_eV": 0.66, "gap_is_direct": false, "least_direct_gap_eV": 0.92, "density_g_per_cm3": 5.29, "volume_Å3_per_atom": 26.56, "magnetic_order": "antiferromagnetic", "kind_of_order_is_decided_in_this_method": true, "net_moment_μB_per_formula_unit": 0.0, "formation_energy_with_spin_orbit_eV_per_atom": -1.115, "band_gap_with_spin_orbit_eV": 0.65, "dimensions_of_bonding": 3, "is_polar": false, "nearest_neighbours_Å": {"V–Cl": 2.29, "V–Br": 2.52, "Tl–Cl": 3.3}, "neighbours": {"Tl": "8 Cl at 3.30 to 3.80 Å and 4 Br (2 at 3.39 and 2 at 3.40 Å)", "V": "4 Cl (2 at 2.29 and 2 at 2.30 Å) and 2 Br at 2.52 Å [VCl₄Br₂ octahedron]", "Br": "1 V at 2.52 Å and 4 Tl (2 at 3.39 and 2 at 3.40 Å)", "Cl1": "1 V at 2.29 Å and 4 Tl (2 at 3.30 and 2 at 3.80 Å)", "Cl2": "1 V at 2.30 Å and 4 Tl (2 at 3.34 and 2 at 3.72 Å)"}, "lowest_mixture_of_other_formulas": [{"formula": "Tl3V2Cl9", "space_group": "P6_3/mmc", "share_of_atoms": 0.518, "formation_energy_eV_per_atom": -1.391, "structure_is_by_analogy": true}, {"formula": "Tl2Br3", "space_group": "C2/c", "share_of_atoms": 0.185, "formation_energy_eV_per_atom": -0.826, "structure_is_from": "the Materials Project"}, {"formula": "TlBr3", "space_group": "C2/m", "share_of_atoms": 0.148, "formation_energy_eV_per_atom": -0.577, "structure_is_by_analogy": true}, {"formula": "VCl3", "space_group": "P-1", "share_of_atoms": 0.148, "formation_energy_eV_per_atom": -1.498, "structure_is_from": "the Materials Project"}], "energy_above_that_mixture_meV_per_atom": 25}, "structure": {"cell": {"a": 9.549, "b": 10.354, "c": 6.787, "beta": 134.57}, "sites": [["Tl", "4g", 0, 0.2477, 0], ["V", "2c", 0, 0, 0.5], ["Br", "4h", 0, 0.243, 0.5], ["Cl", "4i", 0.2025, 0, 0.4296], ["Cl", "4i", 0.2682, 0, 0.9713]], "relaxed_in": "r²SCAN+U+rVV10 (U = 1 eV on V)", "before_relaxation": {"source": "a calculated one, made by putting other elements into a structure from the Materials Project or the Crystallography Open Database and relaxing it with the learned potential PET-OMat", "space_group": "Fmmm", "cell": {"a": 9.868, "b": 10.168, "c": 10.382}, "sites": [["Tl", "8f", 0.25, 0.25, 0.25], ["V", "4a", 0, 0, 0], ["Br", "8i", 0, 0, 0.2427], ["Cl", "8g", 0.2323, 0, 0], ["Cl", "8h", 0, 0.2286, 0]]}}, "notes_on_the_results": {"notes": ["The crystal's relaxation began in space group Fmmm with 9 atoms in the primitive cell, and didn't keep that symmetry.", "Through its 4 Br and 8 Cl, Tl shares faces with 6 Tl and 4 V, and corners with 12 Tl. Through its 2 Br and 4 Cl, V shares faces with 8 Tl.", "Occupations of the d shells' natural orbitals, out of 1 for each spin, with U = 1 eV on V: V, majority 0.99, 0.42, 0.41, 0.23, 0.21 and minority 0.35 × 2, 0.16, 0.15, 0.10.", "The electrons with a U may settle in several states, and this is the lowest that a search found in this cell. The orbitals with a U have less symmetry than the starting structure, and the atoms were free to follow."]}, "run_times": {"relaxation_and_ground_state": ["Our DFT code, r²SCAN+U+rVV10 single point, 11 runs: from 10 s (9 atoms, 48 k-points, light settings) to 26 s (9 atoms, 4×4×4 k-mesh, spin-polarised) on 4 vCPUs (Intel Xeon), summing to 3.2 min.", "Our DFT code, r²SCAN+U+rVV10 single point, 6 runs (spin-polarised): from 9 s (18 atoms, 24 k-points, light settings) to 34 s (9 atoms, 192 k-points) on 16 vCPUs, summing to 85 s.", "Our DFT code, r²SCAN+U+rVV10 search for the lowest filling of the orbitals, 3 runs (spin-polarised, light settings): from 60 s (18 atoms, 6 k-points) to 3.2 min (9 atoms, 16 k-points) on 4 vCPUs (Intel Xeon), summing to 6.2 min.", "Our DFT code, r²SCAN+U+rVV10 relaxation, 6 runs (spin-polarised): from 6 s (9 atoms, 75 k-points, 2 steps) to 21 s (9 atoms, 180 k-points, 2 steps) on 16 vCPUs, summing to 84 s.", "Our DFT code, r²SCAN+U+rVV10 single point with band energies, 3 runs (18 atoms, spin-polarised): from 9 s (24 k-points, bands at 12 k-points) to 18 s (90 k-points, bands at 102 k-points) on 16 vCPUs, summing to 37 s.", "Our DFT code, r²SCAN+U+rVV10+SOC single point with band energies (18 atoms, 24 k-points, bands at 12 k-points): 18 s on 16 vCPUs (AMD EPYC).", "Together these used 97 vCPU-minutes."]}}